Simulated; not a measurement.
{"formula": "Pb3Te2Cl2", "space_group": "C2/m", "property": "relaxed structure and formation energy", "method": {"name": "r²SCAN+rVV10", "program": "dft"}, "notes": ["A learned potential took the relaxation's first steps, and DFT finished it. No distortion of lower symmetry was looked for, except any that an order of spins or orbitals brings, so the crystal may be unstable against one.", "The values with spin–orbit coupling rest on a further run, with no atom moved. All the others leave it out. In our tests on four compounds of Pb, formation energies lay 0.12 eV per atom below measured enthalpies on average without the coupling, and 0.03 below with it.", "The hull is built from a list of measured and predicted phases of these elements, in the same method. Most of those were relaxed by a learned potential and then loosely by DFT, which in a few left the potential's cell as it was.", "Without spin–orbit coupling, which lowers free atoms of Tl, Pb, Bi and Po, the cohesive energy is too high.", "A label such as Pb1 counts that element's sites, in the structure's order.", "The formation energy is relative to fcc Pb, trigonal Te and Cl₂ molecules.", "Our list of phases has no other structure of this formula, so none was compared.", "Without spin–orbit coupling, the gap in r²SCAN+rVV10 of a compound of Pb, Bi or Po can be far wider than the real one, as it is in PbTe and Bi₂Te₃.", "With spin–orbit coupling a gap in r²SCAN+rVV10 is usually too narrow, so it needn't be nearer the real one than the gap without."], "values": {"formation_energy_eV_per_atom": -0.829, "energy_above_hull_meV_per_atom": 78, "cohesive_energy_eV_per_atom": 3.25, "band_gap_eV": 1.35, "gap_is_direct": true, "least_direct_gap_eV": 1.35, "density_g_per_cm3": 6.42, "volume_Å3_per_atom": 35.03, "magnetic_order": "none", "formation_energy_with_spin_orbit_eV_per_atom": -0.738, "band_gap_with_spin_orbit_eV": 0.67, "least_direct_gap_with_spin_orbit_eV": 0.67, "dimensions_of_bonding": 3, "is_polar": false, "nearest_neighbours_Å": {"Pb–Cl": 2.88, "Pb–Te": 3.15}, "neighbours": {"Pb1": "2 Cl at 2.88 Å (180° apart) and 4 Te at 3.24 Å [PbCl₂Te₄ octahedron]", "Pb2": "3 Cl (2 at 3.05 and 1 at 3.10 Å) and 3 Te (1 at 3.15 and 2 at 3.16 Å)", "Te": "5 Pb (1 at 3.15, 2 at 3.16 and 2 at 3.24 Å)", "Cl": "4 Pb (1 at 2.88, 2 at 3.05 and 1 at 3.10 Å)"}, "lowest_mixture_of_other_formulas": [{"formula": "PbTe", "space_group": "Fm-3m", "share_of_atoms": 0.571, "formation_energy_eV_per_atom": -0.489, "structure_is_from": "the Materials Project"}, {"formula": "PbCl2", "space_group": "Pnma", "share_of_atoms": 0.429, "formation_energy_eV_per_atom": -1.464, "structure_is_from": "the Materials Project"}], "energy_above_that_mixture_meV_per_atom": 78}, "structure": {"cell": {"a": 14.883, "b": 4.523, "c": 7.605, "beta": 106.63}, "sites": [["Pb", "2a", 0, 0, 0], ["Pb", "4i", 0.244, 0, 0.7632], ["Te", "4i", 0.3879, 0, 0.1572], ["Cl", "4i", 0.1448, 0, 0.3456]], "relaxed_in": "r²SCAN+rVV10", "before_relaxation": {"source": "a calculated one from the Alexandria database", "space_group": "C2/m", "cell": {"a": 15.184, "b": 4.583, "c": 7.885, "beta": 107.82}, "sites": [["Pb", "2a", 0, 0, 0], ["Pb", "4i", 0.24, 0, 0.7635], ["Te", "4i", 0.3863, 0, 0.1432], ["Cl", "4i", 0.1502, 0, 0.3365]]}}, "notes_on_the_results": {"notes": ["Through its 4 Te and 2 Cl, Pb1 shares edges with 8 Pb, and corners with 6 Pb (Pb–Cl/Te–Pb 161 to 170°). Through its 3 Te and 3 Cl, Pb2 shares edges with 9 Pb, and corners with 3 Pb (Pb–Cl/Te–Pb 161 to 170°).", "No moments survive from a start with parallel spins.", "The band gap is direct, at the zone-boundary point k = (1, 0, 0). Here k is in the reciprocal axes of the conventional cell."], "on_the_method": {"known_error": "On compounds with a large volume per atom in our tests, it missed measured formation enthalpies by 0.06 eV per atom and volumes by 1.7% on average. Its competing phases and elements may have used any of our builds. Put on one zero, their energies agreed within 0.13 meV per atom in nine of ten, but about one magnetic run in fifty ended in another state."}}, "run_times": {"relaxation_and_ground_state": ["The learned potential PET-MAD, first guess at the structure, which DFT may not use (7 atoms): 13 s on 4 vCPUs (Intel Xeon).", "r²SCAN+rVV10 single point, 2 runs (7 atoms, 36 k-points): 8 s and 15 s (spin-polarised) on 4 vCPUs (Intel Xeon).", "r²SCAN+rVV10 relaxation (7 atoms, 36 k-points, 9 steps): 20 s on 4 vCPUs (Intel Xeon).", "r²SCAN+rVV10 relaxation (7 atoms, 160 k-points, 6 steps): 8 s on 16 vCPUs (AMD EPYC).", "r²SCAN+rVV10 single point with band energies (7 atoms, 36 k-points, bands at 100 k-points): 5 s on 16 vCPUs (AMD EPYC).", "r²SCAN+rVV10 single point with band energies (7 atoms, 36 k-points, bands at 5 k-points): 9 s on 4 vCPUs (Intel Xeon).", "r²SCAN+rVV10+SOC single point with band energies, 2 runs (7 atoms, 36 k-points): 4 s (bands at 9 k-points) and 5 s (with a search for the band edges over many further k-points) on 16 vCPUs (AMD EPYC).", "Together these used 10 vCPU-minutes."]}}